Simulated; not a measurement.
{"formula": "Cr4TiTe8", "space_group": "P-3m1", "property": "plasma frequency and Fermi velocity", "method": {"name": "r²SCAN+rVV10", "program": "The DFT code and BoltzTraP2 26.3.1", "known_error": "In our tests on 28 metals, its plasma frequencies missed the measured ones by 13% in the median and were mostly too high, most of all in the magnets Fe and FeSn, at 1.7 and 2.6 times the measured."}, "notes": ["BoltzTraP2 interpolated the bands from 202 irreducible k-points. The sums over the Fermi surface are at 300 K, without spin–orbit coupling. The plasma frequency is Drude's, unscreened. All electrons are taken to have one mean free path λ, which isn't calculated. Correlations that make electrons heavier are left out.", "These are the figures of the magnetic order that is given, and can change much with that order.", "The remaining notes are on the crystal's structure and ground state.", "r²SCAN+rVV10 can give a metal moments that are too large, or that the real one lacks, and can choose the wrong order."], "values": {"plasma_frequency_eV": 1.74, "rms_fermi_velocity_1e5_m_per_s": 3.85, "resistivity_times_mean_free_path_1e-16_ohm_m2": 66.0, "lowest_plasma_frequency_eV": 1.61, "highest_plasma_frequency_eV": 1.98, "resistivity_times_mean_free_path_along_best_axis_1e-16_ohm_m2": 53.2, "resistivity_times_mean_free_path_along_worst_axis_1e-16_ohm_m2": 75.1, "spin_polarisation_of_current_percent": 32}, "structure": {"cell": {"a": 7.975, "c": 5.99}, "sites": [["Cr", "1a", 0, 0, 0], ["Cr", "3e", 0.5, 0, 0], ["Ti", "1b", 0, 0, 0.5], ["Te", "2d", "1/3", "2/3", 0.2437], ["Te", "6i", 0.1679, 0.8321, 0.7526]], "relaxed_in": "r²SCAN+rVV10", "starting_structure": "a calculated one, made by putting other elements into a structure from the Materials Project or the Crystallography Open Database and relaxing it with the learned potential PET-OMat"}, "ground_state": {"method": "r²SCAN+rVV10", "program": "dft", "energy_above_hull_meV_per_atom": 15, "magnetic_order": "ferromagnetic"}, "notes_on_the_results": {"notes": ["The plasma frequency is 1.61 eV in the ab plane and 1.98 along c, with a root mean square of 1.74.", "The resistivity times λ is 75.1 × 10⁻¹⁶ Ω m² in the ab plane and 53.2 along c, with a harmonic mean of 66.0.", "The mean plasma frequency is 1.42 eV for the majority spin and 1.01 eV for the minority spin, which add in squares. In these sums the two spins have 0.13 and 0.07 states per eV and atom, with root-mean-square velocities of 3.86 and 3.81 × 10⁵ m/s. With one relaxation time, the current's spin polarisation is 32%, in favour of the majority spin."]}, "run_times": {"this_property": ["r²SCAN+rVV10 single point with band energies, 5 runs (13 atoms, 576 k-points, spin-polarised): from 32 s (bands at 31 k-points) to 80 s (bands at 320 k-points) on 16 vCPUs (AMD EPYC), summing to 4.7 min.", "BoltzTraP2, band interpolation and Boltzmann transport, 3 runs (13 atoms, 11 bands): from 2 s (31 irreducible k-points) to 3 s (202 irreducible k-points) on 4 vCPUs (Intel Xeon), summing to 8 s.", "Together these used 76 vCPU-minutes."]}}